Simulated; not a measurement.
{"material": "amorphous Ga₀.₉Zr₀.₁O₁.₅₅ on GaSb", "family": "amorphous insulators on silicon, germanium and other cubic channels", "design": {"channel": "GaSb", "host": "Ga", "guest": "Zr", "share": 0.1, "nitrogen": 0}, "what": "band alignment of amorphous Ga₀.₉Zr₀.₁O₁.₅₅ and GaSb(001), as the mean of 10 stacks", "method": "A stack is periodic, with two abrupt interfaces on GaSb(001), and has no native oxide, interlayer, hydrogen or fixed charge. Both of the channel's faces end in Ga. The insulator has just enough extra anions to take the electrons of the faces' cut bonds. The insulator was melted and quenched between the faces by the learned potential PET-MAD, with every mass set to 25 u, under restraints that keep the channel whole, its back bonds free of anions, the anions apart and the film unpolarised. Then r²SCAN relaxed it for up to about eight steps at one k-point, with the channel's inner planes held, and lined up the two sides by the potentials at their atoms. The insulator's edges are medians over 6 cells of the glass alone, which PET-MAD quenched and r²SCAN relaxed. They are from PBE0 with 1/ε∞ of exact exchange, in one snapshot of PET-MAD's zero-point and 300 K vibrations. The channel's edges are HSE06's at r²SCAN's lattice, with the valence edge raised as spin–orbit coupling raises r²SCAN's. The code is our DFT code, but for the channel's lattice and spin–orbit shift and the glass's ε∞, which are VASP's. The optical permittivity is from r²SCAN in VASP.", "check_against_measurements": {"summary": "This method failed its check, against internal photoemission from one group on 12 channels and photoemission from seven groups on silicon. Between channels, a change in the insulator's conduction edge over the channel's valence edge was 0.68 eV off (root mean square), where 0.5 was allowed and predicting no change gives 0.70. A change of insulator was 0.69 eV off for electrons, against 0.64, and 0.87 for holes, against 0.92. Without silica, both were about twice as far off as predicting no change. Against internal photoemission, the conduction edges of insulators other than silica lay 0.5 eV too low on silicon, on average, and 0.5 eV too high on germanium. Barriers for holes were 0.7 eV too high on average, and Al₂O₃'s and HfO₂'s on silicon 0.9 to 2.3 eV too high. Nine of the alloy channels weren't compared, SiGe among them. The channel's gap, which the barrier for electrons subtracts, is unchecked, as are the density, the permittivity and the bonds.", "properties": {}}, "caveats": ["The potential feels no long-range field, and it sets where the ions near the interface end up, and so the interface's dipole. Melting eight pairs again in r²SCAN moved their mean barriers by up to 0.7 eV, and the standard errors leave that out.", "A stack has a gap if r²SCAN gives it over 0.3 eV at its one k-point. The others are averaged in, and the mean is unsound if they are the majority.", "By our own rule, a cell is partly crystallised if its cations' strongest Bragg peak is over half a perfect crystal's. Glassy ones have 0.15 to 0.4 of it, and some lie between.", "The hybrid's gaps of these glasses can miss those of real films by about 2 eV either way. Silica's is 9.9 eV against a measured 8.9 (Afanas'ev and Stesmans, 2000)."], "percent_of_stacks_with_a_gap": 100.0, "channel_gap_ev": 0.516, "values": {"electron_barrier_ev": 0.39, "hole_barrier_ev": 4.018, "insulator_gap_ev": 4.924, "density_g_cm3": 5.057, "optical_permittivity": 3.526}, "standard_errors_of_sampling": {"electron_barrier_ev": 0.09, "hole_barrier_ev": 0.111, "insulator_gap_ev": 0.096, "density_g_cm3": 0.069, "optical_permittivity": 0.045}, "standard_deviation_between_stacks_ev": 0.256, "with_the_glass_edges_from": {"r2scan": {"electron_barrier_ev": -0.299, "hole_barrier_ev": 2.705}, "hse06": {"electron_barrier_ev": 0.052, "hole_barrier_ev": 3.494}, "dielectric_dependent_pbe0_at_rest": {"electron_barrier_ev": 0.52, "hole_barrier_ev": 4.085}}, "partly_crystallised_but_counted_with_the_rest": {"stacks": "0 of 10", "cells_of_the_glass": "0 of 6"}, "definitions": "The barrier for holes is the channel's valence edge less the insulator's, and that for electrons is the insulator's conduction edge less the channel's. By our own rule, the glass's valence edge passes over one filled level for every 20 anions, which in oxides usually puts it 0.2 to 0.7 eV under the highest, and with nitrogen can put it further. Its conduction edge passes over up to as many empty levels that are spread over fewer than ten atoms.", "run_times": ["r²SCAN and HSE06 on the channel's crystal in our DFT code (8 atoms): 64 s on 16 vCPUs (AMD EPYC).", "melt, quench and vibrations of the glass with PET-MAD, 6 runs (120 atoms): 2,066 to 2,532 s each on 4 vCPUs (AMD EPYC).", "r²SCAN relaxation of the glass in our DFT code, 6 runs (120 atoms): 149 to 357 s each on 16 vCPUs (AMD EPYC, Intel Xeon).", "levels of the glass in our DFT code, once with HSE06 and twice with dielectric-dependent PBE0, 6 runs (120 atoms): 392 to 522 s each on 16 vCPUs (AMD EPYC).", "melt and quench of the insulator on the channel with PET-MAD, 10 runs (281 atoms): 713 to 1,673 s each on 16 vCPUs (AMD EPYC, Intel Xeon).", "r²SCAN relaxation of the stack in our DFT code, 10 runs (281 atoms): 298 to 769 s each on 16 vCPUs (AMD EPYC, Intel Xeon)."]}